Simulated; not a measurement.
{"material": "amorphous SiO₂/largely crystalline HfO₂ with an oxide layer of Eu, at 3.6×10¹⁴ cations/cm²", "family": "thinner and thicker dipole layers between amorphous silica and largely crystalline hafnia", "design": {"dopant": "Eu", "codopant": null, "share": 50, "cations": 4}, "added_cations_1e14_per_cm2": {"Eu": 3.63}, "method": "Learned potentials made this structure. NEP89 quenched the two films, and PET-MAD relaxed them, and then, with every mass set to 25 u, melted the middle of the stack at 5000 K, held it at 3200 K for 4.5 ps, cooled it to 1400 K in 9 ps and then to 100 K, and relaxed it. r²SCAN in VASP at 420 eV (PAW, Γ point, dipole correction) then relaxed it for up to 12 steps, towards 0.12 eV/Å. Atoms tagged 0 stayed where the potentials put them, and those tagged 2 moved as one body. A threshold shift is the vacuum step of a blank, which is the same stack with a layer of HfO₂, less this stack's. The learned potential is poor for open 4f shells, so it melted Y in place of Eu, and only the DFT relaxation tells the two apart. There Eu is trivalent, with its 4f electrons held in the core, so their levels are left out of the gap. Our DFT code has no PAW file of Eu, Gd or Yb with 4f in the core, so VASP calculated these cells. The undoped ones are our DFT code's. The blank's layer has as many cations as this one. What HSE06 adds to the blank is taken from a blank with eight. No cell was tested for whether bonds still join the silica to the hafnia.", "check_against_measurements": "At this dose the method failed its check. With La, Al and Y, mean shifts from the blank were 0.165 V off, where predicting no shift gives 0.166, though the three came out in the measured order. From the stack with no layer, which wasn't the check's zero, they were 0.05 V off. The measured values were interpolated or scaled from other doses, and the other elements and quantities are unchecked at this one. No measured shift was compared for Eu.", "limits": "There is no silicon channel, gate metal or fixed charge, and the layer was put at the interface by hand. The potentials have no explicit long-range electrostatics. PET-MAD's energies favour large dipoles more than r²SCAN's do, so it probably exaggerates differences between layers. The slab's free faces can set its gap. The melt's height is fixed by an assumed volume for each oxide, which the added thickness mostly repeats.", "note": "This is one small glass. Its step scatters from glass to glass by 0.6 to 1.2 V, depending on the layer, so only the mean of many is a prediction. A state's shares are of its weight inside VASP's PAW spheres, and another division would give other shares.", "zero_of_the_shifts": "The blank only adds HfO₂ to HfO₂, which should shift nothing, yet its vacuum step lies 0.21 ± 0.05 V from that of the stack with no layer, for an unknown cause. So the zero of these shifts is unsure by about that much, and those from the blank were mostly more negative than the measured ones.", "threshold_shift_of_all_cells_V": {"mean": -0.26, "standard_error": 0.078, "cells": 127, "mean_from_the_stack_with_no_layer": -0.049}, "r2SCAN": {"vacuum_step_hafnia_less_silica_eV": -0.966, "slab_gap_eV": 4.501, "highest_filled_state_shares": {"O": 0.92, "Si": 0.0, "Hf": 0.07, "Eu": 0.01}, "lowest_empty_state_shares": {"O": 0.15, "Si": 0.0, "Hf": 0.82, "Eu": 0.03}, "threshold_shift_V": 0.452, "largest_force_left_eV_per_angstrom": 0.092, "dopants": {"Eu": {"effective_coordination_number": 5.42, "oxygen_bond_angstrom": 2.315, "share_of_its_oxygens_on_Si": 0.56, "share_of_its_oxygens_on_Hf": 0.56}}, "Si_O_Si_bridges": 42, "oxygens_on_one_Si": 12, "O_O_bonds": 0}, "structure_from_the_learned_potentials": {"cell_angstrom": [10.5, 10.5, 28.0], "elements": "O O O Si O O Si O O Si Si Si O O Si Si O Si O Si O Si Si Si O O Si O Si O O O Si Si O O Si O O Si O O Si O O O O O O O O O O Si O Si Si O O Si O O O O O O O O Si O O O O Hf Hf O O O O O O O O Hf Hf O O Hf O O O Hf O O O O Hf Hf O O O O Hf O Hf O O O Hf O Hf Hf O O O O O Hf Hf Hf O O O Hf Hf O O Hf O Hf O O O Hf O Hf O O O O Hf O Hf O Eu Eu O O O O Eu O O Eu", "tags": "0110111100111100010000100000110111010111101111010000110011100111100010102121122122212112121111111122221112222122121112211221221112222211211222111111111111", "positions_angstrom": [[9.99, 1.163, 5.474], [4.928, 0.304, 12.734], [6.676, 1.137, 10.995], [6.334, 0.602, 7.263], [10.034, 8.301, 9.468], [10.363, 7.564, 17.05], [9.042, 0.507, 15.701], [8.754, 10.082, 10.873], [8.33, 4.993, 7.966], [7.31, 4.896, 9.23], [10.344, 1.916, 9.421], [1.768, 0.743, 11.479], [7.356, 8.433, 9.811], [0.124, 3.154, 10.4], [10.016, 8.405, 7.854], [2.273, 7.023, 7.084], [2.165, 5.665, 6.186], [5.903, 7.761, 9.829], [5.89, 4.426, 8.55], [10.462, 2.546, 6.263], [2.137, 4.033, 8.255], [7.879, 7.685, 6.04], [4.192, 4.357, 14.763], [8.198, 4.75, 6.349], [9.816, 9.944, 7.353], [5.176, 10.099, 6.712], [4.969, 8.501, 6.933], [7.59, 0.715, 6.245], [0.532, 9.622, 13.946], [6.432, 6.207, 9.908], [8.616, 7.689, 7.478], [3.315, 5.524, 15.389], [10.02, 4.594, 10.785], [8.799, 8.481, 10.54], [2.608, 6.528, 8.609], [8.395, 4.569, 10.42], [9.007, 10.452, 6.028], [5.754, 4.913, 15.14], [2.896, 4.59, 10.676], [7.756, 0.526, 9.992], [4.765, 2.266, 18.469], [3.49, 7.952, 6.489], [4.176, 9.434, 12.074], [0.945, 0.213, 12.808], [8.752, 1.688, 9.509], [0.59, 8.084, 13.482], [8.546, 9.016, 5.277], [10.29, 4.825, 12.37], [6.987, 0.029, 8.628], [0.841, 7.789, 7.133], [8.214, 6.169, 5.506], [1.482, 3.083, 5.902], [2.97, 10.179, 11.216], [5.727, 1.65, 12.169], [6.249, 7.796, 6.196], [5.566, 3.624, 7.151], [2.046, 5.191, 9.402], [5.06, 8.442, 11.102], [0.87, 0.828, 10.113], [2.477, 4.132, 6.67], [10.492, 2.224, 7.845], [4.851, 9.206, 18.898], [4.746, 2.712, 11.407], [2.295, 2.241, 11.975], [8.492, 4.65, 14.342], [5.664, 2.043, 7.464], [4.088, 3.887, 6.523], [4.992, 8.235, 8.522], [3.378, 3.487, 11.782], [6.736, 4.058, 6.102], [0.523, 5.556, 9.898], [9.41, 3.754, 5.919], [3.453, 0.455, 20.71], [8.821, 0.522, 18.654], [2.04, 5.712, 21.194], [2.285, 2.183, 19.117], [4.266, 2.829, 15.292], [8.661, 2.213, 22.674], [8.663, 9.209, 22.675], [4.802, 5.51, 18.422], [0.925, 0.462, 20.909], [6.176, 3.964, 20.91], [0.603, 9.213, 22.721], [6.352, 5.833, 17.196], [9.957, 0.462, 22.301], [7.487, 5.731, 18.98], [2.273, 5.859, 19.014], [2.041, 9.212, 21.195], [5.08, 7.531, 16.964], [8.662, 5.714, 22.677], [10.229, 3.882, 16.839], [8.782, 3.869, 18.52], [7.608, 2.153, 19.078], [10.062, 2.202, 18.753], [7.509, 9.277, 19.016], [9.529, 9.985, 14.535], [3.646, 7.43, 18.535], [7.191, 3.405, 14.962], [8.704, 7.456, 20.717], [3.411, 9.21, 22.668], [8.705, 0.458, 20.718], [0.602, 2.213, 22.722], [1.049, 9.222, 17.397], [10.22, 0.499, 16.871], [0.946, 5.685, 17.218], [6.177, 0.464, 20.909], [3.452, 3.959, 20.711], [0.924, 3.962, 20.906], [4.704, 7.462, 22.296], [7.581, 7.479, 17.026], [7.293, 9.213, 21.202], [2.039, 2.213, 21.194], [1.586, 9.598, 15.218], [5.85, 2.212, 22.723], [9.988, 5.645, 18.653], [7.817, 0.018, 16.68], [1.415, 2.153, 15.316], [4.704, 0.461, 22.295], [9.957, 3.962, 22.3], [1.077, 2.275, 17.373], [6.469, 2.376, 13.398], [0.926, 7.461, 20.908], [6.178, 7.464, 20.911], [3.64, 3.85, 18.678], [4.704, 3.962, 22.295], [5.851, 5.712, 22.723], [4.85, 0.042, 16.689], [6.189, 9.18, 17.376], [2.296, 9.115, 19.008], [7.291, 2.213, 21.201], [3.41, 2.21, 22.665], [3.411, 5.713, 22.666], [0.604, 5.711, 22.721], [9.957, 7.461, 22.3], [2.332, 7.549, 16.946], [8.959, 7.48, 18.56], [3.454, 7.458, 20.71], [2.327, 0.536, 17.224], [0.643, 5.754, 15.093], [8.702, 3.96, 20.718], [7.292, 5.713, 21.203], [5.851, 9.214, 22.722], [3.833, 0.521, 18.593], [10.053, 9.309, 18.811], [0.056, 3.658, 14.544], [9.522, 6.532, 13.521], [3.637, 8.656, 13.367], [8.792, 2.006, 15.15], [7.405, 4.034, 16.972], [3.653, 4.288, 13.176], [3.318, 0.883, 15.209], [8.878, 7.501, 11.781], [2.222, 3.972, 17.284], [2.452, 7.349, 14.668]]}, "structure_after_r2SCAN": {"cell_angstrom": [10.5, 10.5, 28.0], "elements": "O O O Si O O Si O O Si Si Si O O Si Si O Si O Si O Si Si Si O O Si O Si O O O Si Si O O Si O O Si O O Si O O O O O O O O O O Si O Si Si O O Si O O O O O O O O Si O O O O Hf Hf O O O O O O O O Hf Hf O O Hf O O O Hf O O O O Hf Hf O O O O Hf O Hf O O O Hf O Hf Hf O O O O O Hf Hf Hf O O O Hf Hf O O Hf O Hf O O O Hf O Hf O O O O Hf O Hf O Eu Eu O O O O Eu O O Eu", "tags": "0110111100111100010000100000110111010111101111010000110011100111100010102121122122212112121111111122221112222122121112211221221112222211211222111111111111", "positions_angstrom": [[9.99, 1.163, 5.474], [4.823, 0.381, 12.566], [6.64, 1.087, 10.908], [6.334, 0.602, 7.263], [10.043, 8.299, 9.468], [10.227, 7.381, 16.583], [8.93, 0.291, 15.257], [8.747, 10.061, 10.867], [8.33, 4.993, 7.966], [7.31, 4.896, 9.23], [10.324, 1.925, 9.4], [1.778, 0.669, 11.282], [7.375, 8.433, 9.721], [0.103, 3.141, 10.414], [10.016, 8.405, 7.854], [2.273, 7.023, 7.084], [2.165, 5.665, 6.186], [5.931, 7.756, 9.794], [5.89, 4.426, 8.55], [10.462, 2.546, 6.263], [2.137, 4.033, 8.255], [7.879, 7.685, 6.04], [4.157, 4.174, 14.568], [8.198, 4.75, 6.349], [9.816, 9.944, 7.353], [5.176, 10.099, 6.712], [4.969, 8.501, 6.933], [7.59, 0.715, 6.245], [0.477, 9.42, 13.593], [6.45, 6.208, 9.908], [8.616, 7.689, 7.478], [3.312, 5.34, 15.237], [9.98, 4.608, 10.709], [8.784, 8.46, 10.514], [2.608, 6.528, 8.609], [8.358, 4.512, 10.406], [9.007, 10.452, 6.028], [5.715, 4.75, 14.865], [2.775, 4.634, 10.646], [7.771, 0.505, 9.968], [4.668, 2.054, 18.053], [3.49, 7.952, 6.489], [4.169, 9.462, 11.924], [0.967, 0.093, 12.578], [8.741, 1.69, 9.508], [0.612, 7.916, 13.06], [8.546, 9.016, 5.277], [10.276, 4.928, 12.247], [6.987, 0.029, 8.628], [0.841, 7.789, 7.133], [8.214, 6.169, 5.506], [1.482, 3.083, 5.902], [2.991, 10.13, 10.978], [5.619, 1.694, 11.941], [6.249, 7.796, 6.196], [5.566, 3.624, 7.151], [1.975, 5.212, 9.352], [5.11, 8.432, 11.077], [0.859, 0.794, 9.956], [2.477, 4.132, 6.67], [10.492, 2.224, 7.845], [4.757, 9.011, 18.469], [4.647, 2.687, 11.086], [2.267, 2.164, 11.812], [8.452, 4.531, 14.113], [5.664, 2.043, 7.464], [4.088, 3.887, 6.523], [4.992, 8.235, 8.522], [3.31, 3.437, 11.598], [6.736, 4.058, 6.102], [0.421, 5.538, 9.732], [9.41, 3.754, 5.919], [3.354, 0.267, 20.236], [8.711, 0.334, 18.199], [1.941, 5.524, 20.72], [2.202, 1.99, 18.67], [4.193, 2.644, 15.057], [8.562, 2.025, 22.2], [8.564, 9.021, 22.201], [4.694, 5.32, 18.025], [0.826, 0.274, 20.435], [6.077, 3.775, 20.436], [0.504, 9.025, 22.247], [6.243, 5.657, 16.817], [9.858, 0.273, 21.827], [7.39, 5.608, 18.553], [2.175, 5.67, 18.575], [1.942, 9.024, 20.721], [4.976, 7.34, 16.559], [8.563, 5.525, 22.202], [10.137, 3.683, 16.444], [8.74, 3.669, 18.104], [7.525, 1.952, 18.618], [9.971, 1.982, 18.321], [7.406, 9.077, 18.553], [9.43, 9.734, 14.107], [3.558, 7.241, 18.114], [7.187, 3.27, 14.702], [8.605, 7.268, 20.243], [3.312, 9.021, 22.194], [8.606, 0.269, 20.244], [0.503, 2.025, 22.248], [0.942, 9.031, 16.995], [10.098, 0.312, 16.427], [0.878, 5.483, 16.855], [6.078, 0.276, 20.435], [3.352, 3.771, 20.237], [0.824, 3.774, 20.432], [4.605, 7.274, 21.822], [7.483, 7.28, 16.533], [7.194, 9.025, 20.728], [1.94, 2.025, 20.72], [1.437, 9.368, 14.913], [5.752, 2.024, 22.249], [9.88, 5.477, 18.224], [7.695, -0.2, 16.215], [1.349, 1.928, 14.927], [4.605, 0.273, 21.821], [9.858, 3.773, 21.826], [0.99, 2.056, 16.945], [6.318, 2.484, 13.122], [0.827, 7.273, 20.434], [6.079, 7.275, 20.437], [3.559, 3.638, 18.222], [4.605, 3.773, 21.821], [5.752, 5.523, 22.249], [4.752, -0.171, 16.279], [6.08, 8.985, 16.942], [2.206, 8.926, 18.584], [7.192, 2.025, 20.727], [3.31, 2.022, 22.191], [3.312, 5.525, 22.192], [0.505, 5.523, 22.247], [9.858, 7.273, 21.826], [2.213, 7.372, 16.577], [8.842, 7.298, 18.094], [3.354, 7.269, 20.236], [2.212, 0.318, 16.829], [0.657, 5.597, 14.782], [8.603, 3.772, 20.244], [7.193, 5.524, 20.729], [5.752, 9.026, 22.248], [3.732, 0.318, 18.158], [9.939, 9.122, 18.366], [0.049, 3.504, 14.107], [9.358, 6.563, 13.58], [3.611, 8.8, 13.27], [8.683, 1.785, 14.689], [7.321, 3.856, 16.657], [3.614, 4.189, 12.995], [3.258, 0.619, 14.738], [8.745, 7.463, 11.733], [2.09, 3.763, 16.889], [2.45, 7.138, 14.327]]}, "run_times": ["melt and quench of 2 cells with the learned potential PET-MAD, 64 runs (154 atoms): 1,886 to 5,614 s each on 4 vCPUs (AMD EPYC, Intel Xeon).", "r²SCAN relaxation in VASP, 127 runs (154 atoms): 874 to 3,984 s each on 16 vCPUs (AMD EPYC, Intel Xeon).", "HSE06 single point in VASP, 4 runs (154 atoms): 1,485 to 1,872 s each on 16 vCPUs (AMD EPYC, Intel Xeon)."]}